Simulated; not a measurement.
{"formula": "PbWO4", "space_group": "P2_1/c", "property": "electronic permittivity and Born charges", "method": {"name": "HSE06 perturbation theory, with the ions held, on the structure from r²SCAN", "program": "dft", "known_error": "In our tests of HSE06 on 19 crystals without moments, the electronic permittivity was typically 2% from the measured one, and at worst 35% too low."}, "notes": ["The indices and the reflectance, at normal incidence, hold well below the gap and above the vibrations, and the polarisability is by Clausius and Mossotti's relation. A single permittivity is a mean over directions, and the single index and the reflectance follow from the mean electronic permittivity. The principal indices are listed lowest first, and the birefringence is their spread.", "Tensors have x along a and y in the plane of a and b, and a Born tensor is that of the atom at its site's listed position, with a row for each direction of the field. An element's sites are numbered in the structure's order.", "The structure's stability wasn't tested in HSE06.", "The values leave out spin–orbit coupling.", "The remaining notes are on the crystal's structure and ground state.", "In a wide-gap oxide of Ti, V, Nb, Ta, Mo or W, the gap in r²SCAN is typically 0 to 15% below the measured edge of absorption, by our tests.", "With spin–orbit coupling a gap in r²SCAN is usually too narrow, so it needn't be nearer the real one than the gap without."], "caution": "Some of these results are doubtful; see the notes after them.", "structure": {"cell": {"a": 5.628, "b": 4.973, "c": 13.663, "beta": 107.93}, "sites": [["Pb", "4e", 0.1742, 0.1951, 0.1507], ["W", "4e", 0.3835, 0.2486, 0.4229], ["O", "4e", 0.0889, 0.1135, 0.353], ["O", "4e", 0.2722, 0.5416, 0.4829], ["O", "4e", 0.396, 0.0566, 0.5621], ["O", "4e", 0.4556, 0.1083, 0.814]], "relaxed_in": "r²SCAN", "starting_structure": "a measured one from the Crystallography Open Database"}, "values": {"electronic_permittivity": 4.44, "refractive_index": 2.11, "principal_refractive_indices": [2.089, 2.097, 2.139], "birefringence": 0.05, "reflectance_below_the_gap": 0.127, "electronic_polarisability_Å3_per_formula_unit": 11.6, "electronic_permittivity_tensor": [[4.45, 0, -0.1], [0, 4.4, 0], [-0.1, 0, 4.48]], "born_charges_e": [{"site": "Pb", "mean": 3.59, "tensor": [[4.1, -0.5, -0.11], [-0.23, 3.15, 0.01], [-0.05, 0.27, 3.51]]}, {"site": "W", "mean": 5.95, "tensor": [[5.29, -0.17, -0.18], [0.33, 6.69, -0.15], [-0.22, -0.04, 5.86]]}, {"site": "O1", "mean": -2.16, "tensor": [[-2.78, -1.36, -0.86], [-1.21, -2.03, -0.29], [-0.95, -0.48, -1.67]]}, {"site": "O2", "mean": -2.42, "tensor": [[-2.23, 0.51, -0.17], [0.32, -2.83, -1.0], [-0.12, -0.83, -2.19]]}, {"site": "O3", "mean": -2.54, "tensor": [[-2.25, 1.36, 0.69], [1.42, -3.24, 0.59], [0.61, 0.48, -2.14]]}, {"site": "O4", "mean": -2.42, "tensor": [[-2.14, 1.05, 0.64], [1.34, -1.75, -0.45], [0.73, -0.42, -3.37]]}]}, "measured": ["Measured on PbWO4 (I41/a): electronic permittivity 4.3 (single crystal, in the basal plane, 293 K, infrared reflectivity oscillator fit).", "Measured: refractive index 2.27 (raspite, at 589 nm).", "Measured: refractive index 2.3 (raspite, at 589 nm).", "Measured on PbWO4 (stolzite, I41/a): size of the birefringence 0.08 (at 589 nm)."], "ground_state": {"method": "r²SCAN", "program": "dft", "energy_above_hull_meV_per_atom": 0, "magnetic_order": "none"}, "notes_on_the_results": {"notes": ["Those differ slightly, which adds to the error of any difference between the runs, and can by itself fail a check.", "The field's k-mesh was a little too coarse. So HSE06's response is corrected by two thirds of the change that r²SCAN shows from that mesh to a converged one, since HSE06's electronic permittivity changed by about that share in our tests. Uncorrected, the mean electronic permittivity is 4.40."]}, "run_times": {"this_property": ["HSE06 single point (24 atoms, 9 k-points): 22 s on 16 vCPUs (Intel Xeon).", "HSE06 DFPT permittivity and Born charges with their ground state (24 atoms, 9 k-points): 11 min on 16 vCPUs (Intel Xeon).", "r²SCAN DFPT permittivity and Born charges with their ground state (24 atoms, 9 k-points): 97 s on 16 vCPUs (AMD EPYC).", "r²SCAN DFPT permittivity and Born charges with their ground state (24 atoms, 24 k-points, further k-points of its own for the field's response): 55 s on 4 vCPUs (Intel Xeon 6975P-C).", "Together these used 3.5 vCPU-hours."]}}